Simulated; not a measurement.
{"formula": "BaTiO3", "space_group": "R3m", "property": "infrared spectrum", "method": {"name": "r²SCAN, from the harmonic vibrations at Γ and the Born charges", "program": "dft", "known_error": "In our tests of r²SCAN on 200 measured infrared and Raman lines of 41 crystals, half of the frequencies were within 1.6% and nine in ten within 7%, soft ones worst, but no intensity was compared with a measurement."}, "notes": ["By symmetry, the optical modes are 3A1 + 4E, seen in both Raman and infrared spectra; and A2, seen in neither.", "The lines are at their harmonic, transverse frequencies. Stability away from Γ wasn't calculated. Intensities are areas, averaged over directions and for a mole of the formula as it's written. A relative one has the largest as 100, and is null where symmetry forbids the line. Brackets give the direction of the field that is absorbed. Only the main shares of the kinetic energy are given. A line with no motion named may still stretch bonds.", "The remaining notes are on the crystal's structure and ground state.", "The gap in r²SCAN is typically 20 to 30% too narrow, by our tests."], "structure": {"cell": {"a": 5.68, "c": 6.994}, "sites": [["Ba", "3a", 0, 0, 0], ["Ti", "3a", 0, 0, 0.4866], ["O", "9b", 0.1635, 0.8365, 0.3496]], "relaxed_in": "r²SCAN", "starting_structure": "a measured one from the Crystallography Open Database"}, "values": {"infrared_active_lines": 7, "strongest_line_cm-1": 243, "its_intensity_km_per_mol": 4654, "total_intensity_km_per_mol": 8028, "highest_polar_longitudinal_frequency_cm-1": 708, "lines": [{"frequency_cm-1": 170, "symmetry": "E (⊥ c)", "relative_intensity": 15, "raman_active": true, "kinetic_energy": "O 42%, Ba 40%, Ti 18%"}, {"frequency_cm-1": 172, "symmetry": "A1 (∥ c)", "relative_intensity": 4, "raman_active": true, "kinetic_energy": "Ba 41%, O 34%, Ti 25%"}, {"frequency_cm-1": 243, "symmetry": "E (⊥ c)", "relative_intensity": 100, "raman_active": true, "kinetic_energy": "Ti 61%, O 38%", "motion": "stretches Ti–O"}, {"frequency_cm-1": 288, "symmetry": "A2", "relative_intensity": null, "raman_active": false, "kinetic_energy": "O 100%"}, {"frequency_cm-1": 303, "symmetry": "A1 (∥ c)", "relative_intensity": 34, "raman_active": true, "kinetic_energy": "Ti 54%, O 46%", "motion": "stretches Ti–O"}, {"frequency_cm-1": 307, "symmetry": "E (⊥ c)", "relative_intensity": 0, "raman_active": true, "kinetic_energy": "O 100%"}, {"frequency_cm-1": 478, "symmetry": "E (⊥ c)", "relative_intensity": 12, "raman_active": true, "kinetic_energy": "O 100%", "motion": "stretches Ti–O"}, {"frequency_cm-1": 541, "symmetry": "A1 (∥ c)", "relative_intensity": 8, "raman_active": true, "kinetic_energy": "O 100%", "motion": "stretches Ti–O"}]}, "measured": ["The measured highest Raman-active phonon that isn't an LO mode is 522 cm⁻¹, at a low temperature, by Raman spectroscopy, on a single crystal (Tenne et al., Physical Review B, 2004).", "A measured frequency includes anharmonicity, which a harmonic one leaves out, and a mode that the measurement doesn't see can lie higher."], "ground_state": {"method": "r²SCAN", "program": "dft", "energy_above_hull_meV_per_atom": 0, "magnetic_order": "none"}, "notes_on_the_results": {"notes": ["The Born charges, as means over directions and each element's atoms, are 2.77 for Ba, 5.96 for Ti and −2.91 for O."]}, "run_times": {"this_property": ["r²SCAN DFPT Γ-point phonons, permittivity and Born charges with their ground state (5 atoms, 128 k-points, 128-point k-mesh for the field's response in a reduced basis): 1.9 min on 4 vCPUs (AMD EPYC)."]}}